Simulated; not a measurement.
{"formula": "BaSrCeZrO6", "space_group": "P-1", "property": "band gap", "method": {"name": "HSE06, without phonons or spin–orbit coupling, but for the values that name the coupling", "program": "dft", "known_error": "In our three tests on gaps that end in an empty f level, HSE06 without spin–orbit coupling lay 0 to 1.1 eV above the measured optical gap."}, "notes": ["HSE06's band edges were sought on its k-mesh, at points where the ground state's bands lie at or near their edges, and where its own levels pointed to a narrower gap. So a place that symmetry doesn't fix is usually taken from those bands, and is only rough.", "Coordinates of k are in the reciprocal axes of the conventional cell."], "caution": "The crystal's structure or ground state is in some doubt; see the notes after the results.", "values": {"band_gap_eV": 4.28, "gap_type": "indirect, but nearly direct", "valence_top_at": "near k = (0.46, −0.46, 0.33)", "conduction_bottom_at": "zone-boundary point k = (0.5, 0, −0.5)", "least_direct_gap_eV": 4.29, "least_direct_gap_at": "near k = (0.46, −0.46, 0.33)", "band_gap_with_spin_orbit_eV": 4.19}, "structure": {"cell": {"a": 6.021, "b": 6.04, "c": 8.517, "alpha": 90.22, "beta": 90.17, "gamma": 89.8}, "sites": [["Ba", "2i", 0.0056, 0.5212, 0.75], ["Sr", "2i", 0.4943, 0.0296, 0.7511], ["Ce", "1a", 0, 0, 0], ["Ce", "1h", 0.5, 0.5, 0.5], ["Zr", "1b", 0, 0, 0.5], ["Zr", "1e", 0.5, 0.5, 0], ["O", "2i", 0.0827, -0.0045, 0.2584], ["O", "2i", 0.2112, 0.2734, 0.5309], ["O", "2i", 0.2254, 0.2902, 0.9713], ["O", "2i", 0.2758, 0.7929, 0.5489], ["O", "2i", 0.2972, 0.7804, 0.9526], ["O", "2i", 0.436, 0.5412, 0.2415]], "relaxed_in": "r²SCAN", "starting_structure": "a calculated one from the Materials Project"}, "ground_state": {"method": "r²SCAN", "program": "dft", "energy_above_hull_meV_per_atom": 37, "band_gap_eV": 2.63, "magnetic_order": "none"}, "notes_on_the_results": {"notes": ["The gap with spin–orbit coupling is HSE06's, less the 0.09 eV that the coupling takes from the gap in r²SCAN on this structure.", "The remaining notes are on the crystal's structure and ground state.", "Learned potentials relaxed some other structures of this formula and put them higher, and DFT didn't calculate them, so one may still be lower."]}, "run_times": {"this_property": ["HSE06 single point with band energies (20 atoms, 32 k-points, bands at 4 k-points): 2.8 min on 16 vCPUs (AMD EPYC).", "r²SCAN+SOC single point with band energies (20 atoms, 36 k-points, with a search for the band edges over many further k-points): 39 s on 16 vCPUs (Intel Xeon).", "Together these used 56 vCPU-minutes.", "Of these, the runs added for a study of the band edges with spin–orbit coupling (methods run: r²SCAN+SOC) used 10 vCPU-minutes.", "A calculation may also rest on runs that weren't added for it."]}}